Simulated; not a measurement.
{"formula": "Na2HfGe2O7", "space_group": "P-1", "property": "spin–orbit splittings at the band edges", "method": {"name": "r²SCAN with spin–orbit coupling", "program": "dft", "known_error": "In our tests on 11 semiconductors with no atom heavier than tellurium, r²SCAN's split-off energies were typically 5% under the measured ones (in Carrier and Wei, arXiv:cond-mat/0403409), while its gaps are usually too narrow, and its spin splittings have had only one test against measurement (Sakano et al., arXiv:1205.3005)."}, "notes": ["The bands, and so the gap, were made self-consistent with spin–orbit coupling, with no atom moved.", "The crystal has an inversion, which with time reversal keeps every level twofold, so no band's spins are split.", "The remaining notes are on the crystal's structure and ground state.", "The gap in r²SCAN is typically 20 to 30% too narrow, by our tests."], "values": {"r²SCAN_gap_without_the_coupling_eV": 4.45, "r²SCAN_gap_with_the_coupling_eV": 4.46, "valence_top_at": "Γ", "conduction_bottom_at": "Γ", "valence_spin_splitting_meV": 0, "valence_spin_splitting_coefficient_α_eV_Å": 0, "conduction_spin_splitting_meV": 0, "conduction_spin_splitting_coefficient_α_eV_Å": 0}, "structure": {"cell": {"a": 5.617, "b": 6.638, "c": 9.124, "alpha": 70.24, "beta": 89.11, "gamma": 87.36}, "sites": [["Na", "2i", 0.2269, 0.4085, 0.1193], ["Na", "2i", 0.2697, 0.157, 0.5048], ["Hf", "2i", 0.2673, 0.8014, 0.2773], ["Ge", "2i", 0.1988, 0.5521, 0.6644], ["Ge", "2i", 0.2752, 0.8553, 0.8563], ["O", "2i", 0.0459, 0.0206, 0.7521], ["O", "2i", 0.1022, 0.506, 0.3406], ["O", "2i", 0.2165, 0.5935, 0.8494], ["O", "2i", 0.2519, 0.7903, 0.5133], ["O", "2i", 0.2784, 0.7982, 0.0553], ["O", "2i", 0.4041, 0.3496, 0.6697], ["O", "2i", 0.4453, 0.0884, 0.2303]], "relaxed_in": "r²SCAN", "starting_structure": "a guess, made by putting other elements into another crystal's structure, and relaxing or resizing it with learned potentials"}, "ground_state": {"method": "r²SCAN", "program": "dft", "energy_above_hull_meV_per_atom": 0, "magnetic_order": "none"}, "notes_on_the_results": {"notes": ["Without the coupling, neither edge is a threefold level that lies clear of the other bands, so no split-off energy is given."]}, "run_times": {"this_property": ["r²SCAN+SOC single point with band energies (24 atoms, 36 k-points, with a search for the band edges over many further k-points): 30 s on 16 vCPUs (Intel Xeon)."]}}